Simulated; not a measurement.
{"formula": "Sr3CaRh", "space_group": "C2/m", "property": "Bader charges", "method": {"name": "r²SCAN, with Bader's analysis of the density", "program": "our DFT code", "known_error": "In our tests on over 100 crystals, our DFT code's and VASP's mean charges of an element differed by 0.01 e in the median, and by about 0.3 e at most, in perchlorates, where our DFT code's match a calculation with all the electrons."}, "notes": ["Sites are numbered by element in the order of the structure's list, and are given only where an element's atoms differ by 0.05 e or more.", "A Bader charge is not an oxidation state: in a salt it's usually smaller, and in an alloy it also counts how the atoms share the space.", "Our own script averages the atoms' charges, and gives any maximum of the density on a bond between two like atoms of a non-metal or metalloid to those atoms.", "Electrons between the atoms, as in an electride, count as an atom's unless the density has a maximum there."], "structure": {"cell": {"a": 12.841, "b": 9.652, "c": 8.882, "beta": 133.3}, "sites": [["Sr", "4i", 0.0506, 0, 0.3544], ["Sr", "8j", 0.2468, 0.2986, 0.7989], ["Ca", "4i", 0.455, 0, 0.7723], ["Rh", "4i", 0.2553, 0, 0.8678]], "relaxed_in": "r²SCAN", "starting_structure": "a calculated one from the Alexandria database"}, "values": {"mean_charges_e": {"Sr": 0.84, "Ca": 0.45, "Rh": -2.98}, "charges_of_unlike_sites_e": {"Sr1": 0.73, "Sr2": 0.9}, "mean_basin_volumes_Å3": {"Sr": 34.0, "Ca": 38.9, "Rh": 59.3}}, "ground_state": {"method": "r²SCAN", "program": "our DFT code", "energy_above_hull_meV_per_atom": 28, "magnetic_order": "none"}, "run_times": {"this_property": ["Our DFT code, r²SCAN single point with Bader charges (10 atoms, 6×6×6 k-mesh): 16 s on 16 vCPUs (AMD EPYC)."]}}